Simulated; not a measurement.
{"formula": "Li2Ti3O7", "space_group": "P2_1/m", "property": "elastic stiffness", "method": {"name": "r²SCAN, from the stresses under strains of about 1% with the atoms relaxed, at 0 K", "program": "dft", "known_error": "In our tests of r²SCAN on semiconductors and insulators without moments, the bulk modulus was typically 6% from the measured one (167 crystals), and the shear modulus 4%, mostly too high (57)."}, "notes": ["The constants are the independent ones, in Voigt's notation, with x along a and y in the plane of a and b.", "The first three moduli are a polycrystal's, as Hill's means of Reuss's and Voigt's bounds, and they give the sound speeds and the Debye temperature. The hydrostatic bulk modulus is a single crystal's, in the limit of zero pressure. The minimum conductivity is Cahill's estimate of what vibrations alone would carry in the same solid fully disordered, at high temperature, and isn't the crystal's.", "An elastically stable crystal can still have unstable vibrations.", "The remaining notes are on the crystal's structure and ground state.", "In a wide-gap oxide of Ti, V, Nb, Ta, Mo or W, the gap in r²SCAN is typically 0 to 15% below the measured edge of absorption, by our tests."], "caution": "The crystal's structure or ground state is in some doubt; see the notes after the results.", "structure": {"cell": {"a": 7.535, "b": 3.727, "c": 9.363, "beta": 97.35}, "sites": [["Li", "2e", 0.0741, 0.25, 0.0939], ["Li", "2e", 0.9004, 0.25, 0.6751], ["Ti", "2e", 0.2345, 0.25, 0.8416], ["Ti", "2e", 0.3348, 0.25, 0.5322], ["Ti", "2e", 0.4473, 0.25, 0.2211], ["O", "2e", 0.0093, 0.25, 0.8756], ["O", "2e", 0.1465, 0.25, 0.6291], ["O", "2e", 0.2432, 0.25, 0.3366], ["O", "2e", 0.3207, 0.25, 0.051], ["O", "2e", 0.4929, 0.25, 0.7425], ["O", "2e", 0.5944, 0.25, 0.4513], ["O", "2e", 0.6957, 0.25, 0.1641]], "relaxed_in": "r²SCAN", "starting_structure": "a calculated one from the Materials Project"}, "values": {"bulk_modulus_GPa": 103, "shear_modulus_GPa": 58.1, "young_modulus_GPa": 147, "poisson_ratio": 0.26, "elastically_stable": true, "elastic_constants_GPa": {"C11": 113, "C12": 86.9, "C13": 45.4, "C22": 271, "C23": 94.4, "C33": 207, "C44": 75.1, "C55": 65.2, "C66": 46.7, "C15": -8.3, "C25": -4.3, "C35": -27.5, "C46": -8.6}, "density_g_per_cm3": 3.43, "hydrostatic_bulk_modulus_GPa": 90.0, "bulk_modulus_bounds_GPa": [90.0, 116], "shear_modulus_bounds_GPa": [54.5, 61.7], "universal_anisotropy_index": 0.95, "bulk_over_shear_modulus": 1.77, "young_moduli_along_x_y_z_GPa": [83.3, 183, 162], "linear_compressibilities_along_x_y_z_per_TPa": [7.57, 0.1, 3.44], "longitudinal_sound_speed_km_per_s": 7.25, "transverse_sound_speed_km_per_s": 4.11, "mean_sound_speed_km_per_s": 4.57, "debye_temperature_K": 615, "minimum_lattice_thermal_conductivity_W_per_m_K": 1.8}, "ground_state": {"method": "r²SCAN", "program": "dft", "energy_above_hull_meV_per_atom": 20, "magnetic_order": "none"}, "notes_on_the_results": {"notes": ["The remaining notes are on the crystal's structure and ground state.", "Learned potentials relaxed some other structures of this formula and put them higher, and DFT didn't calculate them, so one may still be lower."]}, "run_times": {"this_property": ["r²SCAN relaxation in a fixed cell for the elastic constants, 9 runs (24 atoms, 72 k-points): from 12 s (3 steps) to 45 s (8 steps) on 16 vCPUs (AMD EPYC), summing to 3.3 min."]}}